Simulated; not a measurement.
{"formula": "Ba2Ir3PtSn4", "space_group": "P-4m2", "property": "plasma frequency and Fermi velocity", "method": {"name": "r²SCAN", "program": "The DFT code and BoltzTraP2 26.3.1", "known_error": "In our tests on 28 metals, its plasma frequencies missed the measured ones by 13% in the median and were mostly too high, most of all in the magnets Fe and FeSn, at 1.7 and 2.6 times the measured."}, "notes": ["BoltzTraP2 interpolated the bands from 228 irreducible k-points. The sums over the Fermi surface are at 300 K, without spin–orbit coupling. The plasma frequency is Drude's, unscreened. All electrons are taken to have one mean free path λ, which isn't calculated. Correlations that make electrons heavier are left out."], "values": {"plasma_frequency_eV": 3.64, "rms_fermi_velocity_1e5_m_per_s": 3.92, "resistivity_times_mean_free_path_1e-16_ohm_m2": 16.0, "lowest_plasma_frequency_eV": 1.62, "highest_plasma_frequency_eV": 4.3, "resistivity_times_mean_free_path_along_best_axis_1e-16_ohm_m2": 11.6, "resistivity_times_mean_free_path_along_worst_axis_1e-16_ohm_m2": 69.0}, "structure": {"cell": {"a": 4.697, "c": 10.707}, "sites": [["Ba", "2g", 0, 0.5, 0.2451], ["Ir", "1a", 0, 0, 0], ["Ir", "2g", 0, 0.5, 0.6257], ["Pt", "1b", 0.5, 0.5, 0], ["Sn", "1c", 0.5, 0.5, 0.5], ["Sn", "1d", 0, 0, 0.5], ["Sn", "2g", 0, 0.5, 0.8769]], "relaxed_in": "r²SCAN", "starting_structure": "a calculated one from the Alexandria database"}, "ground_state": {"method": "r²SCAN", "program": "dft", "energy_above_hull_meV_per_atom": 51, "magnetic_order": "none"}, "notes_on_the_results": {"notes": ["The plasma frequency is 4.30 eV in the ab plane and 1.62 along c, with a root mean square of 3.64. On their own k-mesh, these sums have 0.78 states per eV and atom at the Fermi level.", "The resistivity times λ is 11.6 × 10⁻¹⁶ Ω m² in the ab plane and 69.0 along c, with a harmonic mean of 16.0."]}, "run_times": {"this_property": ["r²SCAN single point with band energies (10 atoms, 196 k-points, bands at 40 k-points): 34 s on 4 vCPUs (AMD EPYC).", "r²SCAN single point with band energies, 4 runs (10 atoms, 196 k-points): from 12 s (bands at 228 k-points) to 41 s (bands at 320 k-points) on 16 vCPUs (AMD EPYC), summing to 1.8 min.", "BoltzTraP2, band interpolation and Boltzmann transport, 3 runs (10 atoms, 9 bands): from 5 s (228 irreducible k-points) to 7 s (98 irreducible k-points) on 4 vCPUs (AMD EPYC), summing to 18 s.", "Together these used 33 vCPU-minutes."]}}